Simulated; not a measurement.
{"formula": "K2PtTe2", "space_group": "Immm", "property": "electric field gradients and quadrupole couplings", "method": {"name": "r²SCAN+rVV10", "program": "dft", "known_error": "In our tests on 74 crystals, 83 quadrupole couplings of various elements lay typically 10% from the measured ones, and within 25% four times in five, though small ones can be far off."}, "notes": ["The gradients are for atoms at rest. Vzz is the tensor's principal value of largest size. A coupling is the size of eQVzz/h, for the isotope's tabulated quadrupole moment Q (Stone, IAEA, INDC(NDS)-0833, 2021).", "Spin–orbit coupling is left out, which can move the gradients at and beside Pt and Te. In our tests it moved some heavy elements' by next to nothing, and Bi's in Bi₂Se₃ by over half.", "The remaining notes are on the crystal's structure and ground state.", "Without spin–orbit coupling, a narrow gap in r²SCAN+rVV10 of a compound of Sb, Te, Hg or Tl can be too wide as well as too narrow."], "caution": "Some of these results are doubtful; see the notes after them.", "structure": {"cell": {"a": 3.968, "b": 7.862, "c": 10.181}, "sites": [["K", "4i", 0, 0, 0.2946], ["Pt", "2b", 0, 0.5, 0.5], ["Te", "4g", 0, 0.2234, 0]], "relaxed_in": "r²SCAN+rVV10", "starting_structure": "a calculated one from the Materials Project"}, "values": {"sites": {"K": {"Vzz_1e21_V_per_m2": 1.01, "asymmetry": 0.81, "Vzz_axis": "along a", "isotope": "39K", "quadrupole_coupling_size_MHz": 1.48, "highest_NQR_line_MHz": 0.817}, "Pt": {"Vzz_1e21_V_per_m2": null}, "Te": {"Vzz_1e21_V_per_m2": -32.8, "asymmetry": 0.29}}}, "ground_state": {"method": "r²SCAN+rVV10", "program": "dft", "energy_above_hull_meV_per_atom": 0, "magnetic_order": "none"}, "notes_on_the_results": {"notes": ["In 10²¹ V/m², Vzz comes out as +9.22 (asymmetry 0.77) at Pt. That isn't given as a value, since it's what is left of large parts that cancel, on which our codes have disagreed.", "Where the asymmetry is near 1, Vzz's sign and axis say little."]}, "run_times": {"this_property": ["r²SCAN+rVV10 single point with electric field gradients (5 atoms, 288 k-points): 10 s on 4 vCPUs (AMD EPYC)."]}}